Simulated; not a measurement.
{"formula": "Mg2AgAu2", "space_group": "P4/mbm", "property": "plasma frequency and Fermi velocity", "method": {"name": "r²SCAN", "program": "The DFT code and BoltzTraP2 26.3.1", "known_error": "In our tests on 28 metals, its plasma frequencies missed the measured ones by 13% in the median and were mostly too high, most of all in the magnets Fe and FeSn, at 1.7 and 2.6 times the measured."}, "notes": ["BoltzTraP2 interpolated the bands from 756 irreducible k-points. The sums over the Fermi surface are at 300 K, without spin–orbit coupling. The plasma frequency is Drude's, unscreened. All electrons are taken to have one mean free path λ, which isn't calculated. Correlations that make electrons heavier are left out."], "values": {"plasma_frequency_eV": 6.9, "rms_fermi_velocity_1e5_m_per_s": 10.6, "resistivity_times_mean_free_path_1e-16_ohm_m2": 11.6, "lowest_plasma_frequency_eV": 6.8, "highest_plasma_frequency_eV": 7.1, "resistivity_times_mean_free_path_along_best_axis_1e-16_ohm_m2": 10.8, "resistivity_times_mean_free_path_along_worst_axis_1e-16_ohm_m2": 12.1}, "structure": {"cell": {"a": 7.499, "c": 3.276}, "sites": [["Mg", "4g", 0.1621, 0.6621, 0], ["Ag", "2b", 0, 0, 0.5], ["Au", "4h", 0.3633, 0.8633, 0.5]], "relaxed_in": "r²SCAN", "starting_structure": "a calculated one from the Alexandria database"}, "ground_state": {"method": "r²SCAN", "program": "dft", "energy_above_hull_meV_per_atom": 67, "magnetic_order": "none"}, "notes_on_the_results": {"notes": ["The plasma frequency is 6.80 eV in the ab plane and 7.10 along c, with a root mean square of 6.90. On their own k-mesh, these sums have 0.30 states per eV and atom at the Fermi level.", "The resistivity times λ is 12.1 × 10⁻¹⁶ Ω m² in the ab plane and 10.8 along c, with a harmonic mean of 11.6."]}, "run_times": {"this_property": ["r²SCAN single point with band energies (10 atoms, 252 k-points, bands at 54 k-points): 19 s on 4 vCPUs (Intel Xeon).", "r²SCAN single point with band energies, 6 runs (10 atoms, 252 k-points): from 9 s (bands at 126 k-points) to 20 s (bands at 756 k-points) on 16 vCPUs (AMD EPYC), summing to 72 s.", "BoltzTraP2, band interpolation and Boltzmann transport, 4 runs (10 atoms, 6 bands): from 11 s (300 irreducible k-points) to 17 s (756 irreducible k-points) on 4 vCPUs (Intel Xeon), summing to 53 s.", "Together these used 24 vCPU-minutes."]}}